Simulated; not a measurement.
{"formula": "Ca2GaNbO6", "space_group": "C2/m", "property": "Seebeck coefficient against doping and temperature", "of": {"carriers": "holes"}, "method": {"name": "Boltzmann equation at a constant relaxation time, on HSE06's bands with spin–orbit coupling, as our own script fitted them to its levels and r²SCAN's", "program": "The DFT code and BoltzTraP2 26.3.1", "known_error": "In our only tests with gaps over 1 eV in r²SCAN, on three oxides and TiCoSb, whose gaps reach 2.2 eV, it fell short of all 14 measured coefficients, typically by a third."}, "notes": ["BoltzTraP2 interpolated the bands from 248 k-points that symmetry leaves distinct, and misses further points near the edges by about 1 meV.", "Each mass is that of one parabolic band with as many holes and the same conductivity or Seebeck coefficient.", "The values without an axis are for grains of all orientations side by side. In so low a symmetry the axes are the conductivity's principal ones, which are found anew at each doping and temperature.", "While one sign of carrier conducts, the coefficient depends on how the relaxation time changes with energy, and not on its length. The second set of values has scattering in proportion to the density of states, which in doped crystals missed measurements by more, nearly always falling short, and sometimes had the wrong sign.", "Doping only moves the Fermi level in the static crystal's bands, which is crude at 10²¹ per cm³. Phonon drag and polarons are left out, and whether the crystal can be so doped or so heated isn't calculated.", "The remaining notes are on the crystal's structure and ground state.", "In a wide-gap oxide of Ti, V, Nb, Ta, Mo or W, the gap in r²SCAN is typically 0 to 15% below the measured edge of absorption, by our tests."], "caution": "Some of these results are doubtful; see the notes after them.", "structure": {"cell": {"a": 9.423, "b": 5.478, "c": 5.475, "beta": 125.27}, "sites": [["Ca", "4i", 0.2511, 0, 0.7659], ["Ga", "2a", 0, 0, 0], ["Nb", "2d", 0, 0.5, 0.5], ["O", "4i", 0.2507, 0, 0.3411], ["O", "8j", 0.0492, 0.2491, 0.7998]], "relaxed_in": "r²SCAN", "starting_structure": "a calculated one from the Alexandria database"}, "values": {"net_doping_per_cm3": [1e+18, 1e+19, 1e+20, 1e+21], "seebeck_coefficient_microvolt_per_K": {"300 K": [629, 431, 237, 81], "600 K": [727, 529, 333, 158], "900 K": [805, 607, 410, 227]}, "seebeck_coefficient_with_scattering_by_density_of_states_microvolt_per_K": {"300 K": [585, 388, 197, 35], "600 K": [664, 465, 268, 81], "900 K": [721, 523, 325, 133]}, "seebeck_coefficient_by_axis_microvolt_per_K": {"best conducting": {"300 K": [629, 431, 237, 80], "600 K": [722, 524, 328, 151], "900 K": [796, 598, 401, 216]}, "second": {"300 K": [628, 430, 236, 80], "600 K": [722, 524, 327, 150], "900 K": [791, 593, 396, 210]}, "third": {"300 K": [644, 446, 251, 99], "600 K": [808, 610, 417, 262], "900 K": [924, 726, 530, 343]}}, "conductivity_over_relaxation_time_1e18_per_ohm_m_s": {"300 K": [0.016, 0.16, 1.5, 15], "600 K": [0.013, 0.13, 1.3, 11], "900 K": [0.0094, 0.094, 0.93, 8.3]}, "conductivity_over_relaxation_time_by_axis_1e18_per_ohm_m_s": {"best conducting": {"300 K": [0.023, 0.23, 2.3, 21], "600 K": [0.019, 0.19, 1.9, 16], "900 K": [0.013, 0.13, 1.3, 12]}, "second": {"300 K": [0.022, 0.22, 2.2, 20], "600 K": [0.018, 0.18, 1.8, 15], "900 K": [0.012, 0.12, 1.2, 11]}, "third": {"300 K": [0.0019, 0.019, 0.19, 2.0], "600 K": [0.0022, 0.022, 0.22, 2.3], "900 K": [0.0025, 0.025, 0.26, 2.6]}}, "fermi_level_below_the_valence_band_top_eV": {"300 K": [-0.13, -0.07, 0.0, 0.12], "600 K": [-0.31, -0.19, -0.07, 0.08], "900 K": [-0.54, -0.36, -0.18, 0.01]}, "conductivity_mass_in_electron_masses": {"300 K": [1.8, 1.8, 1.8, 1.9], "600 K": [2.1, 2.1, 2.2, 2.5], "900 K": [3.0, 3.0, 3.0, 3.4]}, "seebeck_mass_in_electron_masses": {"300 K": [2.9, 2.9, 2.8, 2.8], "600 K": [3.0, 3.1, 3.1, 3.3], "900 K": [3.7, 3.7, 3.8, 4.0]}, "highest_power_factor_over_relaxation_time_1e10_W_per_m_K2_s": {"300 K": 11, "600 K": 28, "900 K": 43}, "doping_at_that_power_factor_per_cm3": {"300 K": 4e+20, "600 K": 1e+21, "900 K": 1e+21}, "seebeck_coefficient_at_that_power_factor_microvolt_per_K": {"300 K": 136, "600 K": 158, "900 K": 227}, "gap_of_these_bands_eV": 5.06}, "ground_state": {"method": "r²SCAN", "program": "dft", "energy_above_hull_meV_per_atom": 18, "magnetic_order": "none"}, "notes_on_the_results": {"notes": ["The bands are r²SCAN's, corrected by a fit to HSE06's own levels at 53 k-points. Near the edges the fit misses a point that is left out of it by about 3 meV, on average.", "The bands have a gap of 5.06 eV, against a gap of 4.00 eV in r²SCAN with spin–orbit coupling.", "Within 0.3 eV of their top, the valence bands have maxima at the zone-boundary point k = (1, 0, 0) (one valley), at a point near k = (0.21, 0, −0.14) (2 valleys, 0.22 eV lower), at the zone-boundary point k = (0, 0, 0.5) (one valley, 0.24 eV lower), at a point near k = (0.07, 0, −0.42) (2 valleys, 0.28 eV lower) and further off at other points. Here k is in the reciprocal axes of the conventional cell. Valleys with a barrier of under 15 meV between them count as one.", "The highest power factor is sought among the dopings of 10¹⁷ to 10²¹ per cm³ that give the coefficient the carriers' own sign, and leave the Fermi level within 0.5 eV of the gap. At 600 and 900 K it is still rising at one of those limits."]}, "run_times": {"this_property": ["r²SCAN+SOC single point with band energies, 4 runs (10 atoms, 72 k-points): from 7 s (bands at 17 k-points) to 21 s (bands at 90 k-points) on 16 vCPUs, summing to 67 s.", "Gaussian-process model of a hybrid's correction to the bands, 3 runs: 1 to 3 s each on 4 vCPUs (AMD EPYC), summing to 6 s.", "HSE06+SOC single point with band energies, 2 runs (10 atoms, 48 k-points, light settings): 39 s (bands at 16 k-points) and 98 s (bands at 20 k-points) on 16 vCPUs (Intel Xeon).", "BoltzTraP2, band interpolation and Boltzmann transport (10 atoms, 11 bands, 248 irreducible k-points): 10 s on 4 vCPUs (AMD EPYC).", "BoltzTraP2, band interpolation and search for valleys (10 atoms, 11 bands, 248 irreducible k-points): 3 s on 4 vCPUs (AMD EPYC).", "Together these used 56 vCPU-minutes."]}}